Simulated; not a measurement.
{"formula": "La3InGa2", "space_group": "P4/mmm", "property": "electric field gradients and quadrupole couplings", "method": {"name": "r²SCAN", "program": "dft", "known_error": "In our tests on 74 crystals, 83 quadrupole couplings of various elements lay typically 10% from the measured ones, and within 25% four times in five, though small ones can be far off."}, "notes": ["The gradients are for atoms at rest. Vzz is the tensor's principal value of largest size. A coupling is the size of eQVzz/h, for the isotope's tabulated quadrupole moment Q (Stone, IAEA, INDC(NDS)-0833, 2021). A site's number counts its element's sites in the structure's order.", "Spin–orbit coupling is left out, which can move the gradients at and beside In. In our tests it moved some heavy elements' by next to nothing, and Bi's in Bi₂Se₃ by over half."], "caution": "Some of these results are doubtful; see the notes after them.", "values": {"sites": {"La1": {"Vzz_1e21_V_per_m2": 2.53, "asymmetry": 0.0, "isotope": "139La", "quadrupole_coupling_size_MHz": 12.6, "highest_NQR_line_MHz": 2.7}, "La2": {"Vzz_1e21_V_per_m2": -0.28, "asymmetry": 0.0, "isotope": "139La", "quadrupole_coupling_size_MHz": 1.39, "highest_NQR_line_MHz": 0.297}, "In": {"Vzz_1e21_V_per_m2": -0.93, "asymmetry": 0.0, "isotope": "115In", "quadrupole_coupling_size_MHz": 17.4, "highest_NQR_line_MHz": 2.9}, "Ga": {"Vzz_1e21_V_per_m2": 0.2, "asymmetry": 0.0, "Vzz_axis": "along c", "isotope": "69Ga", "quadrupole_coupling_size_MHz": 0.811, "highest_NQR_line_MHz": 0.405}}}, "structure": {"cell": {"a": 3.824, "c": 11.567}, "sites": [["La", "1a", 0, 0, 0], ["La", "2g", 0, 0, 0.3202], ["In", "1d", 0.5, 0.5, 0.5], ["Ga", "2h", 0.5, 0.5, 0.1602]], "relaxed_in": "r²SCAN", "starting_structure": "a calculated one from the Alexandria database"}, "ground_state": {"method": "r²SCAN", "program": "dft", "energy_above_hull_meV_per_atom": 56, "magnetic_order": "none"}, "notes_on_the_results": {"notes": ["By Löwdin's projections, Ga's p orbital along the axis of Vzz holds 0.71 electrons, and the two across it 0.71 each on average. These counts move charge from anions to cations, so they compare only between sites with like neighbours, and to about 0.03 electron. In our tests an imbalance of under 0.2 electron followed the gradient poorly.", "At La1, La2 and In, a coarser mesh of k-points may change the gradient by up to a quarter, or by 0.04 × 10²¹ V/m² where it is small."]}, "run_times": {"this_property": ["r²SCAN single point with electric field gradients (6 atoms, 2,250 k-points): 10 s on 16 vCPUs (AMD EPYC).", "r²SCAN single point with electric field gradients (6 atoms, 1,152 k-points): 16 s on 4 vCPUs (AMD EPYC).", "r²SCAN single point (6 atoms, 486 k-points): 12 s on 4 vCPUs (AMD EPYC).", "Together these used 4.5 vCPU-minutes."]}}